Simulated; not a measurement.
{"formula": "Ba3CaLa2Cu6O13", "space_group": "Cm", "property": "band gap", "method": {"name": "HSE06, without phonons or spin–orbit coupling", "program": "dft", "known_error": "In our tests on nine magnetic oxides of copper, HSE06's gap was always wider than the measured one, by 1.4 eV on average."}, "notes": ["Coordinates of k are in the reciprocal axes of the conventional cell.", "The remaining notes are on the crystal's structure and ground state.", "r²SCAN binds monovalent Cu in oxides too weakly against divalent Cu and the metal, by about 0.1 eV for each Cu atom in our test against measurement. So it makes Cu₂O unstable against CuO and Cu, though the real one is stable.", "r²SCAN can choose the wrong magnetic order, or give one to a crystal that really has none."], "caution": "The crystal's structure or ground state is in some doubt; see the notes after the results.", "values": {"band_gap_eV": 2.2, "gap_type": "direct", "valence_top_at": "zone-boundary point k = (0.5, 0.5, 0)", "conduction_bottom_at": "zone-boundary point k = (0.5, 0.5, 0)", "least_direct_gap_eV": 2.2, "sizes_of_the_largest_moments_within_atomic_spheres_μB": {"Cu": 0.67}}, "structure": {"cell": {"a": 7.712, "b": 7.813, "c": 11.83, "beta": 90.33}, "sites": [["Ba", "2a", 0, 0, 0], ["Ba", "2a", -0.0035, 0, 0.3831], ["Ba", "2a", 0.4949, 0, 0.0024], ["Ca", "2a", 0.4964, 0, 0.7007], ["La", "2a", 0.4976, 0, 0.4069], ["La", "2a", 0.9951, 0, 0.6931], ["Cu", "4b", 0.2428, 0.2506, 0.5516], ["Cu", "4b", 0.2475, 0.2312, 0.2015], ["Cu", "4b", 0.2472, 0.2504, 0.8336], ["O", "2a", 0.2476, 0, 0.825], ["O", "2a", 0.249, 0, 0.5519], ["O", "2a", 0.3005, 0, 0.2335], ["O", "2a", 0.7377, 0, 0.5631], ["O", "2a", 0.7473, 0, 0.8266], ["O", "4b", 0.212, 0.2907, 0.3488], ["O", "4b", 0.2519, 0.2575, 0.0508], ["O", "4b", 0.4923, 0.2446, 0.5554], ["O", "4b", 0.4972, 0.2502, 0.8237]], "relaxed_in": "r²SCAN", "starting_structure": "a calculated one from the Materials Project"}, "ground_state": {"method": "r²SCAN", "program": "dft", "energy_above_hull_meV_per_atom": 22, "band_gap_eV": 0.29, "magnetic_order": "antiferromagnetic"}, "notes_on_the_results": {"notes": ["The remaining notes are on the crystal's structure and ground state.", "Learned potentials relaxed some other structures of this formula and put them higher, and DFT didn't calculate them, so one may still be lower."]}, "run_times": {"this_property": ["HSE06 single point with band energies, 2 runs (25 atoms, 18 k-points, spin-polarised): 2.2 min (bands at 6 k-points) and 2.2 min (bands at 7 k-points) on 16 vCPUs (AMD EPYC)."]}}